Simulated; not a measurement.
{"formula": "K2Co(CO3)2·4H2O", "space_group": "P2_1/c", "property": "magnetic ground state among collinear orders", "method": {"name": "r²SCAN+U+rVV10 (U = 2.3 eV on Co)", "program": "dft", "known_error": "On oxides and halides with a U in our tests, it told rightly whether a magnet has a net moment or is an antiferromagnet in 158 of 184, missed measured ordered moments by 0.3 μB on average, and gave an order to 10 of 11 that really have none. Its competing phases and elements may have used one too. Put on one zero, their energies agreed within 0.13 meV per atom in nine of ten, but about one magnetic run in fifty ended in another state."}, "notes": ["The moments are spins alone, and a site's is that within a sphere whose radius is about 0.4 of its atom's shortest bond.", "In our tests on oxides, the gap in r²SCAN with a U missed measured ones by 0.5 eV on average, and was about as often too wide as too narrow."], "caution": "Some of these results are doubtful; see the notes after them.", "structure": {"cell": {"a": 6.674, "b": 6.151, "c": 12.075, "beta": 112.79}, "sites": [["K", "4e", 0.228, 0.1384, 0.3159], ["Co", "2a", 0, 0, 0], ["H", "4e", 0.1968, 0.6582, 0.3625], ["H", "4e", 0.2104, 0.6956, 0.9773], ["H", "4e", 0.3112, 0.1829, 0.574], ["H", "4e", 0.4315, 0.094, 0.1087], ["C", "4e", 0.2593, 0.6436, 0.1759], ["O", "4e", 0.1084, 0.727, 0.4033], ["O", "4e", 0.1235, 0.6975, 0.6508], ["O", "4e", 0.3009, 0.1619, 0.0487], ["O", "4e", 0.3169, 0.5484, 0.2782], ["O", "4e", 0.337, 0.5781, 0.0988]], "relaxed_in": "r²SCAN+U+rVV10 (U = 2.3 eV on Co)", "starting_structure": "a measured one from the Crystallography Open Database"}, "values": {"magnetic_order": "ferromagnetic", "kind_of_order_is_decided_in_this_method": false, "net_moment_μB_per_formula_unit": 3.0, "magnetisation_T": 0.15, "site_moments_μB": {"Co": 2.64}}, "ground_state": {"method": "r²SCAN+U+rVV10", "program": "dft", "energy_above_hull_meV_per_atom": 0}, "notes_on_the_results": {"notes": ["The lowest orders that were compared lie within 1 meV per magnetic atom of each other, so in this method the crystal would order only below about 10 K, if at all, unless other pairs of spins couple more strongly.", "The magnetic order is undecided, since the lowest states are too close to rank with confidence. One of them has opposed spins and no net moment, and the values are for another.", "This is the lowest state found from nine collinear starts. With the full k-points, and relaxed only where that promised a gain, the best other state, in which the share of Co–Co pairs that are opposed is none at 6.15 Å, none at 6.67 Å and all at 6.78 Å, lies within 0.1 meV per Co of it.", "The electrons with a U may settle in several states, and this is the lowest that a search found in this cell."]}}